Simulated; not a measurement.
{"formula": "Au2SbF8", "space_group": "C2/m", "property": "Mössbauer parameters", "of": {"nucleus": "121Sb"}, "method": {"name": "r²SCAN+rVV10", "program": "dft", "known_error": "In our tests its isomer shifts missed 16 measured ones by 0.5 mm/s on average, and its quadrupole couplings missed 83 measured ones of various elements, three of them Sb's, by 10% in the median."}, "notes": ["The parameters are for atoms at rest. Velocities are for the γ ray of 37.13 keV. The coupling is eQVzz, for the ground level's tabulated quadrupole moment Q of −543 mb (Stone, IAEA, INDC(NDS)-0833, 2021).", "The isomer shift is against InSb, from the density at the nucleus by a straight line that is fitted to the measured shifts of 16 sites. In our tests that line put InSb itself at +0.47 mm/s, and not at zero. How well it ranks similar crystals hasn't been tested.", "Spin–orbit coupling is left out, which can move the gradients at and beside Au and Sb. In our tests it moved some heavy elements' by next to nothing, and Bi's in Bi₂Se₃ by over half."], "caution": "The crystal's structure or ground state is in some doubt; see the notes after the results.", "values": {"sites": {"Sb": {"isomer_shift_mm_per_s": 9.57, "quadrupole_coupling_mm_per_s": -9.83, "Vzz_1e21_V_per_m2": 22.4, "asymmetry": 0.08, "Vzz_axis": "towards a neighbouring F"}}}, "structure": {"cell": {"a": 9.064, "b": 5.347, "c": 6.452, "beta": 86.59}, "sites": [["Au", "4i", 0.2606, 0, 0.4704], ["Sb", "2a", 0, 0, 0], ["F", "4i", 0.0928, 0, 0.2677], ["F", "4i", 0.4046, 0, 0.675], ["F", "8j", 0.129, 0.2449, 0.8903]], "relaxed_in": "r²SCAN+rVV10", "starting_structure": "a calculated one from the Alexandria database"}, "ground_state": {"method": "r²SCAN+rVV10", "program": "dft", "energy_above_hull_meV_per_atom": 72, "magnetic_order": "none"}, "notes_on_the_results": {"notes": ["By Löwdin's projections, Sb's valence shell holds 0.88 s and 1.45 p electrons, of which the p orbital along the axis of Vzz holds 0.48 electrons, and the two across it 0.48 each on average. These counts move charge from anions to cations, so they compare only between sites with like neighbours, and to about 0.03 electron. In our tests an imbalance of under 0.2 electron followed the gradient poorly. In a few test crystals an s electron was worth about −19 mm/s of shift, and a p electron +1.", "The remaining notes are on the crystal's structure and ground state.", "The crystal's relaxation moved far from the starting structure.", "The ground state's Fermi level lies about 0.9 eV below a gap of about 1.0 eV, with 1 hole between them for every 11 atoms.", "In our runs, under 1% of the halogen-rich crystals that began from a measured structure were metals without moments. So the real crystal may distort, split its valences or take moments, and have a gap, though HSE06 seldom opened one in such a metal's own structure."]}, "run_times": {"this_property": ["r²SCAN+rVV10 single point with electric field gradients, 2 runs (11 atoms): 12 s (576 k-points) and 17 s (1,152 k-points) on 16 vCPUs (AMD EPYC).", "r²SCAN+rVV10 single point (11 atoms, 576 k-points): 16 s on 16 vCPUs (AMD EPYC).", "Together these used 12 vCPU-minutes."]}}